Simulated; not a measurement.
{"formula": "C25H28N2O12S2", "space_group": "P1", "property": "band gap", "method": {"name": "HSE06, without phonons or spin–orbit coupling, but for the values that name the coupling", "program": "dft", "known_error": ""}, "notes": ["Coordinates of k are in the reciprocal axes of the conventional cell."], "structure": {"cell": {"a": 7.176, "b": 8.113, "c": 11.401, "alpha": 87.49, "beta": 84.78, "gamma": 84.92}, "sites": [["C", "1a", 0, 0, 0], ["C", "1a", -0.0078, 0.2484, 0.1283], ["C", "1a", 0.0334, 0.1529, 0.552], ["C", "1a", 0.106, 0.0925, 0.0842], ["C", "1a", 0.1206, 0.8494, 0.9529], ["C", "1a", 0.2388, 0.7672, 0.4032], ["C", "1a", 0.2451, 0.5147, 0.2846], ["C", "1a", 0.3247, 0.4641, 0.7975], ["C", "1a", 0.3571, 0.6131, 0.3602], ["C", "1a", 0.379, 0.3091, 0.7378], ["C", "1a", 0.4777, 0.3038, 0.632], ["C", "1a", 0.506, -0.0035, 0.6176], ["C", "1a", 0.5353, 0.1542, 0.5678], ["C", "1a", 0.5631, 0.8558, 0.5552], ["C", "1a", 0.6243, 0.1674, 0.4533], ["C", "1a", 0.6502, 0.8723, 0.4415], ["C", "1a", 0.6808, 0.0273, 0.3898], ["C", "1a", 0.6699, 0.5838, 0.9599], ["C", "1a", 0.706, 0.7391, 0.911], ["C", "1a", 0.7265, 0.4451, 0.8949], ["C", "1a", 0.7987, 0.7575, 0.7989], ["C", "1a", 0.8215, 0.46, 0.7823], ["C", "1a", 0.8563, 0.6181, 0.7354], ["C", "1a", 0.8797, 0.3114, 0.7174], ["C", "1a", 0.9784, 0.3075, 0.6116], ["H", "1a", 0.0732, 0.8525, 0.5323], ["H", "1a", 0.056, 0.2965, 0.2014], ["H", "1a", 0.1158, 0.4822, 0.3342], ["H", "1a", 0.1408, 0.007, 0.1573], ["H", "1a", 0.1625, 0.0679, 0.4093], ["H", "1a", 0.2087, 0.5872, 0.2058], ["H", "1a", 0.2392, 0.1232, 0.0379], ["H", "1a", 0.2005, 0.5477, 0.9419], ["H", "1a", 0.2811, 0.7687, 0.8206], ["H", "1a", 0.3297, 0.4014, 0.2594], ["H", "1a", 0.3356, 0.1987, 0.7856], ["H", "1a", 0.3952, 0.5373, 0.4371], ["H", "1a", 0.4413, 0.9834, 0.7066], ["H", "1a", 0.507, 0.7408, 0.224], ["H", "1a", 0.5203, 0.4193, 0.5903], ["H", "1a", 0.5412, 0.7347, 0.5953], ["H", "1a", 0.5973, 0.5719, 0.047], ["H", "1a", 0.6519, 0.2888, 0.4155], ["H", "1a", 0.6952, 0.3234, 0.9302], ["H", "1a", 0.7495, 0.0375, 0.3015], ["H", "1a", 0.8244, 0.8791, 0.761], ["H", "1a", 0.8383, 0.1952, 0.7586], ["H", "1a", 0.8493, 0.8625, 0.1302], ["H", "1a", 0.8486, 0.2238, 0.1595], ["H", "1a", 0.9267, 0.6324, 0.648], ["H", "1a", 0.9631, 0.0826, 0.9259], ["H", "1a", 0.9852, 0.345, 0.0589], ["H", "1a", 1.0211, 0.4185, 0.5643], ["O", "1a", 0.122, 0.1768, 0.447], ["O", "1a", 0.1197, 0.7143, 0.0055], ["O", "1a", 0.1334, 0.742, 0.501], ["O", "1a", 0.2207, 0.8776, 0.8532], ["O", "1a", 0.2451, 0.9008, 0.349], ["O", "1a", 0.2392, 0.4391, 0.9034], ["O", "1a", 0.3538, 0.6032, 0.7547], ["O", "1a", 0.5019, 0.8772, 0.0854], ["O", "1a", 0.6142, 0.0551, 0.9138], ["O", "1a", 0.7443, 0.5567, 0.4424], ["O", "1a", 0.8547, 0.7302, 0.2682], ["O", "1a", 1.0015, 0.0143, 0.5949], ["N", "1a", 0.5292, 0.6557, 0.2916], ["N", "1a", 0.8273, 0.9496, 0.0639], ["S", "1a", 0.6463, 0.9163, 0.9946], ["S", "1a", 0.7108, 0.6932, 0.3599]], "relaxed_in": "r²SCAN+rVV10", "starting_structure": "a measured one from the Crystallography Open Database"}, "values": {"band_gap_eV": 3.43, "gap_type": "indirect, but nearly direct", "valence_top_at": "zone-boundary point k = (0.5, 0, 0.5)", "conduction_bottom_at": "zone-boundary point k = (0.5, 0.5, 0)", "least_direct_gap_eV": 3.46, "least_direct_gap_at": "zone-boundary point k = (0.5, 0, 0.5)", "band_gap_with_spin_orbit_eV": 3.43}, "ground_state": {"method": "r²SCAN+rVV10", "program": "dft", "energy_above_hull_meV_per_atom": 206, "band_gap_eV": 2.7, "magnetic_order": "none"}, "notes_on_the_results": {"notes": ["Spin–orbit coupling doesn't change the gap in r²SCAN on this structure, and so is taken not to change HSE06's."]}, "run_times": {"this_property": ["HSE06 single point with band energies (69 atoms, 18 k-points, bands at 6 k-points): 75 s on 32 vCPUs (Intel Xeon).", "r²SCAN single point, 2 runs (69 atoms): 29 s (72 k-points) and 33 s (18 k-points) on 16 vCPUs.", "r²SCAN single point with band energies, 2 runs (69 atoms, 18 k-points): 37 s (bands at 96 k-points) and 46 s (bands at 29 k-points) on 16 vCPUs.", "r²SCAN+SOC single point with band energies (69 atoms, 18 k-points, with a search for the band edges over many further k-points): 2.0 min on 16 vCPUs (AMD EPYC).", "Together these used 1.9 vCPU-hours.", "Of these, the runs added for a study of the band edges with spin–orbit coupling (methods run: r²SCAN, r²SCAN+SOC) used 71 vCPU-minutes.", "A calculation may also rest on runs that weren't added for it."]}}